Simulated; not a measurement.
{"film": "amorphous In–Ga–Zn oxide (In:Ga:Zn = 2:1:1)", "defect": "one H in an oxygen vacancy", "method": "Plane-wave PAW DFT in VASP 6.6.1, with the potentials In_d, Ga_d_GW, Zn, O and H, at 450 eV, in a periodic amorphous cell of about 72 metal atoms, made self-consistent at the one k-point (¼, ¼, ¼). Each run begins with a rough one in PBEsol, which in a charged cell gives a BRMIX warning, as it starts from neutral atoms. Every run is a single point at a structure that r²SCAN relaxed in our DFT code, in a cell that a learned potential had quenched. A defect's structure is a minimum from a search about one site. It needn't be the lowest there, nor its charge the stable one. The cell has one defect for about 100 O, and a uniform background cancels any charge. Its O are matched to the perfect film's by the least movement, which also names any vacant site, and a distance from the defect is from the nearest of that site and its H. r²SCAN and LAK are meta-GGAs, and HSE06 is a screened hybrid. A quadrupole coupling, as NMR sees it, is C_Q = eQV_zz/h, where V_zz is the largest principal value in size of the electric field gradient at the nucleus, with the atoms at rest and no spin. η is that tensor's asymmetry, from 0 to 1, and near 1 the sign of C_Q means little. Q is 2.85783 for ²H, −25.58 for ¹⁷O, 772 for ¹¹⁵In, 107 for ⁷¹Ga and 122 for ⁶⁷Zn, in mb (Pyykkö, Mol. Phys. 116, 1328, 2018), the last good to 8%. The cores are frozen, so their polarisation is left out. The atoms described are any H, any hydroxyl's O, the nearest metal to any H on metal and, where electrons are trapped, the nearby metal or pair of metals whose spheres gain most s electrons in r²SCAN. Beside an H, those must also match the metals that hold the electrons in our DFT code. If that leaves no O or no metal, the most changed one is added, which is that within 4 Å whose 1s level the defect moves most, up or down. In, Ga and Zn count as bonded to O within 2.65, 2.35 and 2.5 Å, and to H within 2.45, 2.2 and 2.25, and H to O within 1.3.", "film's_making": "The film is modelled by 8 cubic, periodic and stoichiometric cells of 171 atoms, with no surface and no hydrogen of their own. A learned potential cooled each from a melt, at 10 K/ps from 1,900 to 700 K, at no pressure. r²SCAN relaxed the cells to zero pressure, though a cube keeps a shear stress of about 1 GPa, and aged them: it put a vacancy (neutral, and +2) or a proton at each O, or a hydride beside each metal atom, relaxed, undid that and relaxed again, and kept any form that was over 0.04 eV lower with no O–O or metal–metal bond. A wider search can still find lower ones. A sputtered or ALD film isn't made so, and its structure may differ.", "known_errors": "Against PySCF's r²SCAN with all electrons in 11 small molecules, the gradients at In, Ga and Zn were on average 10 to 12% too small with the usual potentials, and 2 to 4% with semicore ones, which free the next s and p shells. With either they were about 4% too small at O, and 3% too large at H. In four cells of amorphous InGaZnO₄, semicore potentials raised In's by 10%, Ga's by 9% and Zn's by 4%. No value here is corrected for that. In five defects' cells with the usual potentials, a cutoff of 600 eV or four k-points moved an element's in r²SCAN by under 1% on average. No larger cell was tried, and no second code has repeated a film.", "lab_check": "Against seven measured couplings of Zn, Ga and O in crystalline oxides and hydroxides, r²SCAN's median miss was 20%, which misses our bar of 15%, LAK's 20% and HSE06's 18%. r²SCAN's were 20 to 26% too small at three Ga, 43% at the one Zn, and up to 17% too large at three O. With semicore potentials, which we tried afterwards, its median miss was 18%. We found none at In or H, or in a film.", "series": "Quadrupole couplings: single H atoms in oxygen vacancies in amorphous In–Ga–Zn oxide (In:Ga:Zn = 2:1:1)", "cell": {"name": "cell 3, site 146, from a later search", "atoms_with_no_defect": "In36 Ga18 Zn18 O99", "side_Å": 13.0, "film's_density_g/cm³": 6.1}, "charge": "−1", "hydrogen_is": "H on metal", "metals_about_the_vacant_site_in_the_perfect_film": "InGaZn", "atoms_within_4_Å_of_the_defect_or_described_below,_by_their_numbers_in_this_cell,_xyz_in_Å": "the vacant site: -0.21 0.85 1.03; H 170: 0.00 0.00 0.00; Zn 64: 1.30 0.86 1.25; Ga 44: -0.98 -1.07 -0.67; Ga 46: -0.62 0.30 2.70; In 4: -0.68 2.79 0.76; O 83: 0.24 -0.68 -2.27; O 90: 2.43 -0.48 0.33; O 102: -1.65 -1.61 1.06; O 161: -2.61 2.22 1.04; O 136: -0.66 2.37 -1.40; O 76: -2.52 -0.21 -1.43; In 9: 2.31 -0.26 -1.84; O 128: 0.67 -1.22 2.98; Zn 70: 1.84 -1.95 1.45; O 112: -0.22 3.42 2.82; O 78: -0.77 -2.88 -1.36; O 159: -2.28 -0.30 3.36; O 147: 1.19 3.80 0.33; O 135: 2.95 1.84 1.66; O 141: -0.07 1.06 4.40; O 84: 2.43 1.92 -1.37; Zn 66: -1.81 1.33 -2.59; Ga 42: 0.99 2.76 -2.12; Zn 62: -3.53 1.26 -0.40; Zn 56: -0.65 -2.77 2.27; Ga 50: 0.61 -2.68 -2.64; O 120: 0.80 -3.59 1.02; O 130: 2.31 -2.43 -1.90", "about_this_form": ["This form is a minimum in r²SCAN, but not in HSE06. Relaxing it in HSE06 in our DFT code led to another structure, with a move of 0.6 Å. All values here, HSE06's included, are at r²SCAN's structure.", "A wider search in r²SCAN has since found a lower form at this site and charge.", "In r²SCAN this form's highest filled level lies over the conduction edge or within 0.3 eV of it, so in a larger cell the band may take its electrons.", "Its H is bonded as at charge +1, and metals nearby trap the two further electrons. Except in Ga-rich films with no In, such forms nearly always lie over their site's form at +1 in HSE06, even with the Fermi level at the conduction edge."], "nuclei": [{"nucleus": "²H of atom 170", "is": "an H on metal", "neighbours_(and_how_many_O_each_metal_has)": "Ga at 1.59 Å (4 O), Zn at 2.00 Å (2 O); nearest O at 2.38 and 2.50 Å", "C_Q_MHz": {"r²SCAN": 0.077, "LAK": 0.081, "HSE06": 0.08}, "η": {"r²SCAN": 0.02, "LAK": 0.02, "HSE06": 0.01}}, {"nucleus": "¹⁷O of atom 102", "is": "the most changed O within 4 Å", "neighbours_(and_how_many_O_each_metal_has)": "Ga at 1.93 Å (4 O), Zn at 1.95 Å (4 O), In at 2.14 Å (6 O)", "from_the_defect_Å": 2.53, "in_the_perfect_film": "Ga at 1.87 Å (4 O), Zn at 2.04 Å (5 O), Ga at 2.21 Å (5 O), In at 2.31 Å (6 O)", "moved_from_there_Å": 0.2, "in_the_perfect_film_in_r²SCAN": {"C_Q_MHz": 3.43, "η": 0.97}, "C_Q_MHz": {"r²SCAN": 4.2, "LAK": 4.03, "HSE06": 4.38}, "η": {"r²SCAN": 0.34, "LAK": 0.37, "HSE06": 0.3}}, {"nucleus": "⁷¹Ga of atom 44", "is": "the nearest metal to an H on metal", "neighbours": "O at 1.91, 1.93, 1.95 and 2.05 Å; H at 1.59 Å; nearest metal Ga at 3.00 Å", "from_the_defect_Å": 1.59, "in_the_perfect_film": "O at 1.87, 1.88, 1.88 and 1.93 Å; nearest metal Ga at 3.01 Å", "moved_from_there_Å": 0.11, "in_the_perfect_film_in_r²SCAN": {"C_Q_MHz": 26.5, "η": 0.66}, "C_Q_MHz": {"r²SCAN": -15.8, "LAK": -16.0, "HSE06": -16.3}, "η": {"r²SCAN": 0.92, "LAK": 0.91, "HSE06": 0.9}}, {"nucleus": "⁷¹Ga of atom 46", "is": "a metal with a share of the trapped electrons", "neighbours": "O at 1.89, 1.94 and 2.01 Å; nearest metal Zn at 2.47 Å", "from_the_defect_Å": 1.8, "in_the_perfect_film": "O at 1.84, 1.87, 1.92, 1.99 and 2.21 Å; nearest metal Zn at 2.94 Å", "moved_from_there_Å": 0.38, "s_electrons_gained_in_r²SCAN": 0.13, "in_the_perfect_film_in_r²SCAN": {"C_Q_MHz": -18.6, "η": 0.78}, "C_Q_MHz": {"r²SCAN": -25.1, "LAK": -26.6, "HSE06": -26.2}, "η": {"r²SCAN": 0.31, "LAK": 0.31, "HSE06": 0.3}}, {"nucleus": "⁶⁷Zn of atom 64", "is": "a metal with a share of the trapped electrons", "neighbours": "O at 1.96 and 1.98 Å; H at 2.00 Å; nearest metal Ga at 2.47 Å", "from_the_defect_Å": 1.53, "in_the_perfect_film": "O at 1.86, 1.91, 1.98 and 2.11 Å; nearest metal Zn at 2.72 Å", "moved_from_there_Å": 0.64, "s_electrons_gained_in_r²SCAN": 0.07, "in_the_perfect_film_in_r²SCAN": {"C_Q_MHz": -26.0, "η": 0.9}, "C_Q_MHz": {"r²SCAN": 42.1, "LAK": 43.4, "HSE06": 43.3}, "η": {"r²SCAN": 0.35, "LAK": 0.38, "HSE06": 0.39}}], "other_atoms_within_4_Å": {"columns": "the atom (and its neighbours), its distance from the defect in Å, C_Q in MHz in the perfect film in r²SCAN, the same here in r²SCAN, LAK and HSE06, and η here in r²SCAN", "rows": ["In 4 (5 O, was 6 O) 2.02 -118 -216 -213 -225 0.98", "O 83 (In2Ga2) 2.38 -3.75 1.34 1.30 1.47 0.52", "O 90 (InZn3) 2.50 -1.81 -2.52 -2.40 -2.61 0.18", "O 161 (InGaZn) 2.76 3.73 3.91 3.64 4.07 0.52", "O 136 (InGaZn) 2.83 3.47 4.28 4.01 4.46 0.15", "O 76 (GaZn3) 2.90 3.71 3.02 2.92 3.10 0.12", "In 9 (6 O) 2.96 143 134 133 141 0.43", "O 128 (InGaZn2) 2.97 3.04 2.50 2.41 2.65 0.40", "Zn 70 (4 O) 3.05 22.1 21.5 21.9 22.0 0.31", "O 112 (In4) 3.13 2.43 2.59 2.52 2.68 0.33", "O 78 (Ga3) 3.27 4.23 4.12 3.79 4.31 0.05", "O 159 (In2GaZn) 3.32 2.28 2.78 2.76 2.74 0.68", "O 147 (In4) 3.34 -1.22 -1.06 -0.97 -1.08 0.29", "O 135 (InGaZn2) 3.37 -3.04 -2.52 -2.40 -2.54 0.50", "O 141 (In3Ga) 3.38 -2.54 -2.38 -2.26 -2.49 0.43", "O 84 (In3Ga, was In2GaZn) 3.39 3.05 4.67 4.45 4.82 0.52", "Zn 66 (4 O) 3.43 -24.2 -21.7 -22.1 -22.7 0.50", "Ga 42 (4 O) 3.62 -18.0 19.8 20.1 20.6 0.72", "Zn 62 (4 O) 3.64 27.0 23.8 24.0 24.1 0.71", "Zn 56 (4 O, was 5 O) 3.64 -23.7 -25.0 -25.5 -26.0 0.35", "Ga 50 (5 O) 3.81 11.9 -8.6 -8.6 -8.7 0.55", "O 120 (InGaZn2) 3.82 3.85 4.10 3.84 4.25 0.85", "O 130 (In2Ga) 3.85 -4.64 -5.04 -4.71 -5.27 0.89"]}, "run_times": ["r²SCAN ground state, with core levels and field gradients, in VASP, 2 runs (171 atoms): 476 to 623 s each on 16 vCPUs (Intel Xeon).", "LAK ground state, with core levels and field gradients, in VASP (171 atoms): 962 s on 16 vCPUs (AMD EPYC).", "HSE06 ground state, with core levels and field gradients, in VASP (171 atoms): 3,880 s on 16 vCPUs (AMD EPYC)."]}